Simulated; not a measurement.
{"formula": "Cu3Au12Zn", "space_group": "P4/mmm", "property": "orbital make-up of the electronic states", "method": {"name": "r²SCAN, with Löwdin's projections of the states", "program": "our DFT code", "known_error": "In our tests on 61 crystals, our DFT code and VASP agreed within 0.05 eV on a centre and 1 point on a share nine times in ten, but another choice of orbitals often changes a share by 10 to 60% of itself, and typically moves a centre by 0.1 eV, or by 0.3 for an early metal's d and 0.7 for a metal's p."}, "notes": ["Our DFT code projects the states on free atoms' orbitals, made orthogonal by Löwdin's method, and our own script averages over energy, so counts and shares are approximate.", "A shell's centre is the mean energy of the middle 80% of its filled states, over all its element's atoms, and its marks are the means around their 10% and 90% points. Its count includes its share of the bonds, so a formally empty shell has one too.", "In our tests against measurement (in arXiv:1505.05245 and arXiv:2007.11150), r²SCAN put the d states of Zn and Cd 1.6 to 3.2 eV too high.", "Energies are from the Fermi level, and states are counted down to −12 eV, or −17 for Zn 3d. A shell may have gaps between its marks, so its centre is a mean and needn't be a level. Weight in a distant band can pull a mark far out, and the centre too.", "Densities of states are of both spins, and are converged to about 5%, except beside narrow peaks and in dips. Those at the Fermi level are averaged over about 0.1 eV, so beside a steep edge they take in its tail.", "These states are calculated without spin–orbit coupling, which would split Au 5d."], "caution": "Some of these results are doubtful; see the notes after them.", "structure": {"cell": {"a": 4.03, "c": 16}, "sites": [["Cu", "1a", 0, 0, 0], ["Cu", "2g", 0, 0, 0.2475], ["Au", "1c", 0.5, 0.5, 0], ["Au", "1d", 0.5, 0.5, 0.5], ["Au", "2h", 0.5, 0.5, 0.2485], ["Au", "4i", 0, 0.5, 0.1241], ["Au", "4i", 0, 0.5, 0.373], ["Zn", "1b", 0, 0, 0.5]], "relaxed_in": "r²SCAN", "starting_structure": "a calculated one from the Alexandria database"}, "values": {"filled_shells": {"Cu 3d": {"electrons_per_atom": 9.8, "centre_eV": -2.27, "lower_mark_eV": -4.0, "upper_mark_eV": -1.7}, "Au 5d": {"electrons_per_atom": 9.8, "centre_eV": -4.7, "lower_mark_eV": -6.7, "upper_mark_eV": -2.5}, "Zn 3d": {"electrons_per_atom": 10.0, "centre_eV": -7.9, "lower_mark_eV": -8.1, "upper_mark_eV": -6.9}}, "states_at_the_fermi_level_per_eV_per_atom": 0.28, "mean_states_per_eV_per_atom_in_ranges_from_the_fermi_level": {"−1.5 to 0 eV": 0.28, "−0.3 to 0 eV": 0.29, "0 to 0.3 eV": 0.29, "0 to 1.5 eV": 0.27}, "shares_at_the_fermi_level_percent": {"Au 5d": 27, "Cu 3d": 5, "the rest": 69}, "states_at_the_fermi_level_per_eV_per_atom_of_its_element": {"Cu 3d": 0.069, "Au 5d": 0.1, "Zn 3d": 0.003}}, "ground_state": {"method": "r²SCAN", "program": "our DFT code", "energy_above_hull_meV_per_atom": 16, "magnetic_order": "none"}, "notes_on_the_results": {"notes": ["Within 1.5 eV of the Fermi level the density of states, per eV and atom and averaged over about 0.1 eV, is highest (0.35) at −0.90 eV. Within 1.5 eV of the Fermi level it is lowest (0.19) at −0.45 eV.", "The rest of the states lies in shells that aren't named, such as most elements' outer s, or in no orbital, as between the atoms. At the Fermi level it is so large that the named shells are a poor description. Most metals' empty p shells aren't projected on, so their neighbours' counts and shares take in part of that weight."]}, "run_times": {"this_property": ["Our DFT code, r²SCAN single point with density of states (16 atoms, 243 k-points, 1,280-point k-mesh for the density of states): 59 s on 16 vCPUs (Intel Xeon)."]}}